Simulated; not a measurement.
{"formula": "Ru4InSn6", "space_group": "I-42m", "property": "optical response and colour of a metal", "method": {"name": "r²SCAN", "program": "dft", "known_error": "In our tests on 21 metals, its reflectance near 633 nm missed the measured one by 4 percentage points in the median, but by 19 to 28 in copper, TiN and AuAl₂, and in an earlier test by 38 in VN."}, "notes": ["The spectrum is that of independent particles, without local fields or spin–orbit coupling. The free electrons' damping isn't calculated, but taken as 0.1 eV. The transitions between bands are smeared by 0.1 eV, and their lifetimes, which would smooth peaks and dips, are left out.", "A reflectance is a flat surface's at normal incidence, and the colour is that of its mirror reflection in daylight. They and ε are means over polarisations. The film is free-standing and has that mean ε, and the sunlight is AM1.5G. The sphere is far smaller than the wavelength, and a value for a range is a mean over photon energy. The dip is the lowest clear local minimum from 390 to 750 nm, and its place is only rough.", "The lowest plasmon is taken as the first energy at which ε₁ rises through zero with an ε₂ under 2, or under 5 if that zero is sharp. The strongest peak of energy loss can lie far higher. Over 8 eV ε₁ often grazes zero, so the plasmon can be many eV wide, and another zero could have counted. Its energy hasn't been tested against measurement."], "structure": {"cell": {"a": 6.76, "c": 10.048}, "sites": [["Ru", "8i", 0.1794, 0.1794, 0.4221], ["In", "2a", 0, 0, 0], ["Sn", "4c", 0, 0.5, 0], ["Sn", "8i", 0.1698, 0.1698, 0.7085]], "relaxed_in": "r²SCAN", "starting_structure": "a calculated one from the Alexandria database"}, "values": {"unscreened_plasma_energy_of_free_electrons_eV": 1.73, "least_unscreened_plasma_energy_over_polarisations_eV": 1.19, "polarisation_of_plasmon_and_onset": "across c", "lowest_plasmon_eV": 15.97, "interband_onset_eV": null, "reflectance_percent": {"450 nm": 46, "550 nm": 45, "633 nm": 44, "650 nm": 44}, "permittivity_at_633_nm": {"ε1": 13, "ε2": 15}, "dip_in_reflectance": {"wavelength_nm": 720, "reflectance_percent": 43}, "interband_ε2": {"0.5 eV": 26, "0.75 eV": 19, "1 eV": 20, "1.25 eV": 24, "1.5 eV": 18, "2 eV": 16, "3 eV": 19, "5 eV": 13}, "colour_CIELAB": {"L*": 73, "a*": 0, "b*": -1, "C*": 1}, "sunlight_absorbed_by_an_opaque_piece_percent": 53, "daylight_through_a_10_nm_film_percent": 25, "width_of_hyperbolic_range_eV": 0.0, "absorption_of_a_small_sphere_in_water_um2_per_um3": {"400 to 700 nm": 8.8, "700 to 1350 nm": 4.3}, "mean_interband_ε2_from_800_to_2500_nm": 21}, "ground_state": {"method": "r²SCAN", "program": "dft", "energy_above_hull_meV_per_atom": 66, "magnetic_order": "none"}, "notes_on_the_results": {"notes": ["The free electrons' plasma energy is 1.73 eV (1.9 across c and 1.2 along c). The plasmon is given for light polarised across c, where the crystal conducts best. That polarisation's ε₁ first rises through zero at 0.28 eV, but with an ε₂ of 40 that is too damped to count as a plasmon. The lowest zero that is sharp, or has little loss, is the plasmon at 15.97 eV.", "Up to 8 eV, the mean ε₂ of the transitions between bands has local peaks of 26 at 1.2 eV and 20 at 3.2 eV. For light polarised across c, the ε₂ of the transitions between bands is already over 1 at 0.3 eV, the lowest energy that is looked at, so no onset is given. A clear window, in which it stays under 1 just above the plasmon, is looked for only where the plasmon lies under 5 eV.", "At 633 nm, depending on the polarisation, it reflects 45% across c and 43% along c, a contrast of 3 points by the unrounded values.", "The absorption of a small sphere of it in water has no strong, clear peak between 0.5 and 5 eV, but rises to 43 μm² per μm³ by 5 eV. The sphere's plasmon needs ε₁ near −3.5 and a small ε₂.", "From 4.02 eV to 4.75 eV, ε₁ is negative for one polarisation and positive for another. But to count as hyperbolic it has to be larger in size than ε₂ in both, and no such range is 0.05 eV wide. Within that stretch it comes nearest at 4.56 eV, where ε is −3.1 + 14i across c and 1.3 + 15i along c."]}, "run_times": {"this_property": ["r²SCAN single point with independent-particle optics (11 atoms, 7×7×7 k-mesh, 167 bands, k·p interpolation between the k-points): 2.0 min on 4 vCPUs (AMD EPYC)."]}}